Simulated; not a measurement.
{"formula": "RbHgMnBr5", "space_group": "C2/c", "property": "effective masses", "method": {"name": "r²SCAN+U+rVV10 without spin–orbit coupling or phonons, as the bare bands' conductivity masses, averaged over each edge's carriers at 300 K", "program": "The DFT code and BoltzTraP2 26.3.1"}, "notes": ["A carrier's mass is the harmonic mean over directions.", "The distance to the next band is the least at one k-point, among the states within 0.1 eV of the edge.", "Spin–orbit coupling on its heavy atoms can change the masses markedly.", "The moments are held in their order, which a real crystal may have lost at 300 K. Another order, even of nearly the same energy, can halve or double a heavy mass.", "These masses can depend strongly on the U, and with the same U two codes differed by a quarter in one of our tests. Real carriers in such a crystal may hop as small polarons, which are left out.", "The remaining notes are on the crystal's structure and ground state.", "In our tests on five chlorides and bromides, the gap in r²SCAN with a U was up to 1.5 eV too narrow.", "r²SCAN+U+rVV10 can choose the wrong magnetic order, or give one to a crystal that really has none."], "caution": "Some of these results are doubtful; see the notes after them.", "values": {"electron_mass_mₑ": 0.62, "electron_masses_by_direction_mₑ": {"at 17° from c": 0.46, "along b": 0.72, "at 17° from the normal to the bc plane": 0.8}, "electron_density_of_states_mass_mₑ": 0.6, "effective_density_of_conduction_states_at_300_K_per_cm3": 1.2e+19, "distance_to_the_next_conduction_band_of_its_spin_eV": 0.33, "hole_mass_mₑ": 5.1, "hole_masses_by_direction_mₑ": {"at 7° from the normal to the bc plane": 2.2, "at 7° from c": 8.5, "along b": 50}, "hole_density_of_states_mass_mₑ": 5.0, "effective_density_of_valence_states_at_300_K_per_cm3": 2.8e+20, "distance_to_the_next_valence_band_of_its_spin_eV": 0.0}, "structure": {"cell": {"a": 9.337, "b": 12.742, "c": 9.562, "beta": 110.82}, "sites": [["Rb", "4e", 0, 0.3568, 0.25], ["Hg", "4a", 0, 0, 0], ["Mn", "4e", 0, 0.6838, 0.25], ["Br", "4e", 0, 0.0861, 0.25], ["Br", "8f", 0.1253, 0.2048, 0.6112], ["Br", "8f", 0.1821, 0.4269, 0.9555]], "relaxed_in": "r²SCAN+U+rVV10 (U = 1.7 eV on Mn)", "starting_structure": "a calculated one from the Alexandria database"}, "ground_state": {"method": "r²SCAN+U+rVV10", "program": "dft", "energy_above_hull_meV_per_atom": 59, "magnetic_order": "antiferromagnetic"}, "notes_on_the_results": {"notes": ["The magnetic cell is twice as large as the crystal's primitive cell. That folds the bands, so the next band can be the same one, brought from another wavevector."], "on_the_method": {"known_error": "We have no test on magnets or on bands as narrow as its holes', whose masses depend strongly on the functional and the U, and whose real carriers often hop as small polarons."}}, "run_times": {"this_property": ["r²SCAN+U+rVV10 single point with band energies, 8 runs (32 atoms, 48 k-points, spin-polarised): from 68 s (bands at 35 k-points) to 6.0 min (bands at 160 k-points) on 16 vCPUs, summing to 30 min.", "BoltzTraP2, band interpolation and Boltzmann transport (32 atoms, 22 bands, 419 irreducible k-points): 10 s on 4 vCPUs (AMD EPYC).", "Together these used 8.0 vCPU-hours."]}}